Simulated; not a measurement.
{"property": "adsorption energy", "adsorbate": "ZrBr4", "adsorbate_name": "zirconium tetrabromide", "adsorbate_formula": "Br4Zr", "surface": "α-cristobalite SiO₂(101) with 4.9 single silanols per nm²", "series": ["Adsorption of compounds of Zr on α-cristobalite SiO₂(101) with 4.9 single silanols per nm², changing the ligands", "Adsorption of the compounds MBr4 on α-cristobalite SiO₂(101) with 4.9 single silanols per nm², changing the central atom M", "Adsorption of ZrBr4 on the metals, nitrides and oxides that meet in selective deposition, changing the surface"], "definition": "The energy of the slab with one adsorbate, less those of the relaxed clean slab and the free adsorbate, so that a negative one means binding. It has no zero-point, thermal or spin–orbit term.", "method": "Plane-wave PAW DFT, with a dipole correction and Gaussian smearing of 0.01 eV, extrapolated to none. r²SCAN+rVV10 relaxed the slabs at a cutoff of 570 eV with the Γ point. rev-vdW-DF2, RPBE-D3, HSE06-D3 and ωB97M-V are self-consistent single points on those structures, at 510 eV (570 for ωB97M-V). D3 is the dftd3 library's, with zero damping for RPBE and Becke–Johnson damping for HSE06. The free adsorbate is in a box, at Γ. The DFT code's cutoffs are the middle of a smooth edge, and its single points have its search for lower electronic states. The slab's runs have no spin, and that with the adsorbate was tested for a magnetic state.", "slab": "The slab was cut from the bulk crystal, with two sheets of tetrahedra. Its lowest layers are held at the bulk's places, and their cut bonds are capped with H. Its top was annealed with the learned potential PET-MAD-S 1.6, and r²SCAN+rVV10 then chose among several forms. Its cell has 64 O, 32 Si and 16 H, and one adsorbate on one side, which is 0.61 per nm².", "search": "The learned potential PET-MAD with D3 and another learned potential proposed poses from 208 starts and 48 further moves. DFT took a few steps in 10 trials, and went on to relax 4. The search was for the whole molecule, and didn't look for its reactions, whose products may lie much lower. Starts were put in contact, so a barrier may lie between the gas and a structure here.", "known_errors": "Against 14 measured energies of small molecules on hydroxylated silica, r²SCAN+rVV10 failed our check. It missed them by 0.51 eV on average (95% of their mean), mostly binding too strongly, and changes between like cases by 0.30 eV (326%). The other methods' errors in the energies were 83% in rev-vdW-DF2, 78% in RPBE-D3, 101% in HSE06-D3 and 93% in ωB97M-V. All but one of those cases set a powder against the best site of a small patch of glass, which has deep hollows and strained Si. They leave out additions across a Si–O bond, by a rule made after the first results. On quartz, the one crystal, r²SCAN+rVV10's error was 5%. None of those adsorbates had Br or Zr. In 76 adsorptions of molecules on silicon and, less often, its oxide and nitride, mostly weak ones, the mean differences from our values corrected to CCSD(T) were 8% (0.05 eV) for r²SCAN+rVV10, 10% for rev-vdW-DF2, 12% for ωB97M-V, 15% for RPBE-D3 and 17% for HSE06-D3. In 70 random cases, two searches that were at least as thorough as this one differed by over 0.05 eV in five (by up to 1.2 eV, or about 50%), and in a sixth only one of them found a minimum with the molecule whole. So a lower structure is missed in a few per cent or more. In 25 cases, 1.3 to 2 times the area moved the energy by 0.02 eV on average (1%), and 0.19 at most. In 27 cases on nine crystalline faces, a slab half as thick again moved it by 0.01 eV on average (1%) and 0.08 at most, but on rutile TiO₂(110) the thickness moved it by up to 0.3 eV (12%).", "adsorption_energy_eV": {"r²SCAN+rVV10": -1.1, "rev-vdW-DF2": -0.8, "RPBE-D3": -0.67, "HSE06-D3": -1.25, "ωB97M-V": -1.23}, "agreement": "The 5 functionals agree on the sign. They span 0.58 eV, or 53% of r²SCAN+rVV10's value.", "log10_of_the_desorption_rate_per_s": {"about": "Only an estimate, which takes the binding energy for the barrier. Its prefactor of 1e16 per second is assumed, and could be off by two or three powers of ten. Each 0.1 eV of error in the energy is about another, and r²SCAN+rVV10 mostly binds too strongly, so the true rate is probably higher, and may lie outside the range. A reaction may come first.", "150 °C": {"r²SCAN+rVV10": 3, "range_over_the_functionals": [1, 8]}, "300 °C": {"r²SCAN+rVV10": 6, "range_over_the_functionals": [5, 10]}}, "in_r²SCAN+rVV10": {"geometry": {"about": "A bond here is a distance within 0.4 Å of the sum of two covalent radii, or 0.3 Å with H.", "binding": "Its Zr is bonded to 2 O of the surface. It accepts 2 hydrogen bonds.", "bonds_to_the_surface": {"adsorbate Zr (which had bonds to 4 Br) to surface O (which had bonds to 1 H and 1 Si)": {"ang": [2.33], "bond_index_ICOBI": [0.29]}, "adsorbate Zr (which had bonds to 4 Br) to surface O (which had bonds to 2 Si)": {"ang": [2.59], "bond_index_ICOBI": [0.16]}}, "hydrogen_bonds_ang": [{"surface O–H···Br": 2.53}, {"surface O–H···Br": 2.59}], "height_of_its_lowest_Br_over_the_outermost_O_ang": 0.82, "its_most_changed_bonds_free_and_adsorbed_ang": {"Br–Zr": [[2.468, 2.579], [2.469, 2.549], [2.468, 2.543], [2.468, 2.469]]}, "largest_move_in_the_slab_but_for_H_ang": {"O": 0.57}, "shortest_distance_to_its_periodic_images_ang": 9.39}, "parts_of_the_energy_eV": {"straining_the_slab": 0.54, "straining_the_adsorbate": 1.1, "joining_the_two_in_those_shapes": -2.74}, "rVV10's_term_within_the_whole_eV": -0.5, "bader_charges_e": {"net_on_the_adsorbate's_atoms": 0.0, "at_its_closest_bonds_before_and_after": {"surface O (which had bonds to 1 H and 1 Si)": [-1.45, -1.46], "adsorbate Zr (which had bonds to 4 Br)": [2.18, 2.31], "surface O (which had bonds to 2 Si)": [-1.68, -1.68]}}, "dipole_of_the_free_adsorbate_debye": 0.0, "shift_of_the_vacuum_level_on_adsorption_eV": 0.35, "vibrations": {"about": "Harmonic and unscaled. The slab is fixed but for atoms bonded to the adsorbate (unless 6.5 or more times as heavy as their partner), so some modes are partly the slab's. The zero-point change is with all of it fixed. The adsorbed list has only modes with over 12% of their kinetic energy on the adsorbate, so it may lack the Zr–O stretching against the surface, in which mostly the slab's lighter atom moves. Modes against the surface are rough, and those under 100 cm⁻¹ aren't listed.", "free_per_cm": [317, 316, 316, 228], "adsorbed_per_cm": [297, 291, 274, 251, 199, 117, 109], "change_of_zero_point_energy_on_adsorption_eV": 0.02}, "other_relaxed_structures": [{"binding": "Its Zr is bonded to 1 O of the surface. It accepts 2 hydrogen bonds.", "closest_bonds": ["adsorbate Zr (which had bonds to 4 Br) to surface O (which had bonds to 1 H and 1 Si), 2.33 Å"], "energy_from_the_same_zero_eV": -1.02}], "structure": {"about": "In Å, from the slab's nearest atom, with z along the outward normal.", "cell_ang": [[12.857, 0.0, 0.0], [-2.052, 12.692, 0.0], [0.0, 0.0, 29.0]], "adsorbate": ["Zr 1.36 1.50 1.15", "Br 0.62 0.56 3.32", "Br -0.58 3.16 0.81", "Br 2.87 3.48 1.69", "Br 3.36 -0.01 0.74"], "nearest_atoms_of_the_slab": ["O 0.00 0.00 0.00", "H -3.08 2.90 0.48", "H 1.79 5.32 0.23", "O 1.29 1.47 -1.43", "H 4.95 2.29 0.22", "H -0.76 -0.47 0.38", "Si 0.01 0.46 -1.60", "O -2.45 4.59 -1.52", "O 5.02 -1.87 -1.49", "H 5.29 5.08 -0.01", "O -3.85 2.83 -0.11", "O 5.36 2.70 -0.55", "O 2.43 -1.94 -1.95", "O -1.34 1.23 -1.96", "O 1.65 5.87 -0.55", "O 3.75 1.54 -2.39", "O 0.04 4.69 -2.39", "O 3.36 -3.55 -0.14", "Si 3.72 -2.83 -1.55", "O 2.43 3.76 -2.02", "Si 5.27 1.92 -1.97", "Si 2.31 2.23 -2.50", "O 6.09 0.53 -1.97", "O 5.22 6.04 -0.07"]}}, "orbital_levels_from_the_vacuum_eV": {"about": "A thin slab's edges differ from a thick crystal's, and may be those of either face. An empty level within 1.2 eV of the vacuum is left out.", "r²SCAN+rVV10": {"clean_slab_over_the_whole_zone": {"highest_filled": -8.31, "lowest_empty": -1.59}, "free_adsorbate": {"highest_filled": -7.95, "lowest_empty": -3.45}, "with_the_adsorbate_on_the_mesh": {"highest_filled": -7.52, "lowest_empty": -3.77, "shares_of_those_on_the_adsorbate": [0.9, 0.91]}}, "HSE06": {"clean_slab_over_the_whole_zone": {"highest_filled": -9.17, "lowest_empty": -1.4}, "free_adsorbate": {"highest_filled": -8.46, "lowest_empty": -3.21}, "with_the_adsorbate_on_the_mesh": {"highest_filled": -8.02, "lowest_empty": -3.47, "shares_of_those_on_the_adsorbate": [0.91, 0.91]}}}, "runs_below": "They are those on the slab with its adsorbate, and any that ran out of memory. The references' had like inputs, and are left out with their warnings. The first steps were stopped after six on purpose, which the DFT code can call a failure.", "run_times": ["relaxations with a learned potential, and not DFT (117 atoms): 22 s on one shared H100.", "search for poses with the learned potential PET-MAD-S 1.6.0 and D3 (117 atoms): 2,212 s on 16 vCPUs (AMD EPYC).", "r²SCAN+rVV10 first steps from several poses in the DFT code, 3 runs (117 atoms): 156 to 441 s each on 8 vCPUs (AMD EPYC).", "r²SCAN+rVV10 relaxation, 4 runs (117 atoms): 89 to 129 s each on 8 vCPUs (AMD EPYC, Intel Xeon).", "r²SCAN+rVV10 forces at displaced structures, for vibrations, in the DFT code (117 atoms): 1,574 s on 8 vCPUs (AMD EPYC).", "r²SCAN+rVV10 single point, 2 runs (117 atoms): 216 to 335 s each on 8 vCPUs (AMD EPYC).", "rev-vdW-DF2 and RPBE single points (117 atoms): 42 s on 8 vCPUs (AMD EPYC).", "HSE06 single point (117 atoms): 13 s on one H200.", "ωB97M-V single point (117 atoms): 24 s on one H200."]}